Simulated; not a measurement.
{"formula": "KB6", "space_group": "Pm-3m", "property": "relaxed structure and ground state", "method": {"name": "r²SCAN+rVV10", "program": "dft", "in_general": "The crystal is relaxed with density functional theory in a plane-wave PAW code, using r²SCAN+rVV10, with spin. That is r²SCAN, a meta-GGA functional, with the nonlocal rVV10 term for dispersion forces. DFT starts from a learned potential's guess (PET-MAD or PET-OMat) where that lies near the starting structure, and from the starting structure too where the guess goes far. A few collinear magnetic orders are tried wherever a moment survives, and the relaxation keeps the starting symmetry unless such an order lowers it. All this is at 0 K, for perfectly ordered crystals, without zero-point energy, spin–orbit coupling or a Hubbard U."}, "values": {"volume_Å3_per_atom": 10.62, "density_g_per_cm3": 2.32, "formation_energy_eV_per_atom": -0.081, "cohesive_energy_eV_per_atom": 5.61, "band_gap_eV": 0.0, "magnetic_order": "none"}, "structure": {"cell": {"a": 4.205}, "sites": [["K", "1a", 0, 0, 0], ["B", "6f", 0.1988, 0.5, 0.5]], "relaxed_in": "r²SCAN+rVV10", "starting_structure": "a calculated one from the Materials Project", "before_relaxation": {"space_group": "Pm-3m", "cell": {"a": 4.212}, "sites": [["K", "1a", 0, 0, 0], ["B", "6f", 0.1989, 0.5, 0.5]]}}, "notes_on_the_results": {"notes": ["Relaxed KB₆: space group Pm-3m, 7 atoms in the primitive cell, 10.62 Å³ per atom, 2.32 g/cm³", "Neighbours: K has 24 B at 3.09 Å. B has 5 B (1 at 1.67 and 4 at 1.79 Å) and 4 K at 3.09 Å.", "Formation energy: −0.081 eV per atom, from bcc K (space group Im-3m) and α-rhombohedral B (space group R-3m).", "Magnetism: no moments survive from a start with parallel spins.", "Band gap (r²SCAN+rVV10): none, so it is a metal. The density of states at the Fermi level, averaged over about 0.1 eV, is 0.17 per eV per atom."]}, "run_times": {"this_calculation": ["r²SCAN+rVV10 single point, 4 runs (7 atoms): from 4 s (128 k-points, spin-polarised) to 5 s (1,372 k-points) on 4 vCPUs (AMD EPYC), summing to 17 s.", "r²SCAN+rVV10 relaxation (7 atoms, 500 k-points, 6 steps): 9 s on 4 vCPUs (AMD EPYC).", "r²SCAN+rVV10 single point with band energies (7 atoms, 686 k-points, bands at 118 k-points): 9 s on 4 vCPUs (AMD EPYC).", "Together these used 2.3 vCPU-minutes."]}}